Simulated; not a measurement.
{"formula": "Sm4Pd10In21", "space_group": "C2/m", "property": "orbital make-up of the electronic states", "method": {"name": "r²SCAN, with Löwdin's projections of the states", "program": "our DFT code", "known_error": "In our tests on 61 crystals, our DFT code and VASP agreed within 0.05 eV on a centre and 1 point on a share nine times in ten, but another choice of orbitals often changes a share by 10 to 60% of itself, and typically moves a centre by 0.1 eV, or by 0.3 for an early metal's d and 0.7 for a metal's p."}, "notes": ["Our DFT code projects the states on free atoms' orbitals, made orthogonal by Löwdin's method, and our own script averages over energy, so counts and shares are approximate.", "A shell's centre is the mean energy of the middle 80% of its filled states, over all its element's atoms, and its marks are the means around their 10% and 90% points. Its count includes its share of the bonds, so a formally empty shell has one too.", "Energies are from the Fermi level, and states are counted down to −12 eV, or −17 for Sm 5d, In 5s and In 5p. A shell may have gaps between its marks, so its centre is a mean and needn't be a level. Weight in a distant band can pull a mark far out, and the centre too.", "Densities of states are of both spins, and are converged to about 5%, except beside narrow peaks and in dips. Those at the Fermi level are averaged over about 0.1 eV, so beside a steep edge they take in its tail.", "The rest of the states lies in shells that aren't named, such as most elements' outer s, or in no orbital, as between the atoms. Most metals' empty p shells aren't projected on, so their neighbours' counts and shares take in part of that weight.", "The d shell of Sm is wide enough to take in part of the neighbours' states, so its weight in the filled states and at the Fermi level can be too high.", "These states are calculated without spin–orbit coupling, which would split In 5p.", "The remaining notes are on the crystal's structure and ground state.", "Sm is calculated as trivalent, with its 4f electrons held in the core, so their moment and levels are left out. Its PAW file is pslibrary's, regenerated with an added f projector that was set by agreement with VASP."], "structure": {"cell": {"a": 23.201, "b": 4.487, "c": 17.309, "beta": 124.62}, "sites": [["Sm", "4i", 0.2702, 0, 0.6735], ["Sm", "4i", 0.3779, 0, 0.1685], ["Pd", "4i", 0.0059, 0, 0.687], ["Pd", "4i", 0.1535, 0, 0.3872], ["Pd", "4i", 0.2493, 0, 0.8848], ["Pd", "4i", 0.3627, 0, 0.3941], ["Pd", "4i", 0.4752, 0, 0.8894], ["In", "2a", 0, 0, 0], ["In", "4i", 0.0425, 0, 0.8674], ["In", "4i", 0.1016, 0, 0.4968], ["In", "4i", 0.1163, 0, 0.2056], ["In", "4i", 0.1306, 0, 0.6984], ["In", "4i", 0.2012, 0, 1.0002], ["In", "4i", 0.2493, 0, 0.2067], ["In", "4i", 0.2981, 0, 0.4956], ["In", "4i", 0.3837, 0, 0.9478], ["In", "4i", 0.4362, 0, 0.7038], ["In", "4i", 0.4893, 0, 0.4065]], "relaxed_in": "r²SCAN", "starting_structure": "a measured one from the Crystallography Open Database"}, "values": {"filled_shells": {"Sm 5d": {"electrons_per_atom": 2.3, "centre_eV": -2.31, "lower_mark_eV": -6.1, "upper_mark_eV": -0.4}, "Pd 4d": {"electrons_per_atom": 9.3, "centre_eV": -3.4, "lower_mark_eV": -4.7, "upper_mark_eV": -2.2}, "In 5s": {"electrons_per_atom": 1.1, "centre_eV": -5.87, "lower_mark_eV": -8.6, "upper_mark_eV": -1.7}, "In 5p": {"electrons_per_atom": 2.0, "centre_eV": -3.26, "lower_mark_eV": -7.3, "upper_mark_eV": -0.6}}, "states_at_the_fermi_level_per_eV_per_atom": 0.31, "mean_states_per_eV_per_atom_in_ranges_from_the_fermi_level": {"−1.5 to 0 eV": 0.44, "−0.3 to 0 eV": 0.3, "0 to 0.3 eV": 0.28, "0 to 1.5 eV": 0.32}, "shares_at_the_fermi_level_percent": {"In 5p": 48, "Sm 5d": 22, "Pd 4d": 15, "In 5s": 10, "the rest": 5}, "states_at_the_fermi_level_per_eV_per_atom_of_its_element": {"Sm 5d": 0.59, "Pd 4d": 0.17, "In 5s": 0.051, "In 5p": 0.25}}, "ground_state": {"method": "r²SCAN", "program": "our DFT code", "energy_above_hull_meV_per_atom": 0, "magnetic_order_without_4f_moments": "none"}, "notes_on_the_results": {"notes": ["Within 1.5 eV of the Fermi level the density of states, per eV and atom and averaged over about 0.1 eV, is highest (0.52) at −1.40 eV. Within 1.5 eV of the Fermi level it is lowest (0.25) at +0.45 eV."]}, "run_times": {"this_property": ["Our DFT code, r²SCAN single point with density of states (35 atoms, 8×8×8 k-mesh, 15×15×15 k-mesh for the density of states): 90 min on 16 vCPUs (Intel Xeon)."]}}